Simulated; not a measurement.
{"formula": "CaLa3Si8", "space_group": "P-4m2", "property": "electric field gradients and quadrupole couplings", "method": {"name": "r²SCAN", "program": "dft", "known_error": "In our tests on 74 crystals, 83 quadrupole couplings of various elements lay typically 10% from the measured ones, and within 25% four times in five, though small ones can be far off."}, "notes": ["The gradients are for atoms at rest. Vzz is the tensor's principal value of largest size. A coupling is the size of eQVzz/h, for the isotope's tabulated quadrupole moment Q (Stone, IAEA, INDC(NDS)-0833, 2021). A site's number counts its element's sites in the structure's order."], "caution": "Some of these results are doubtful; see the notes after them.", "structure": {"cell": {"a": 4.38, "c": 13.526}, "sites": [["Ca", "1a", 0, 0, 0], ["La", "1c", 0.5, 0.5, 0.5], ["La", "2g", 0, 0.5, 0.2474], ["Si", "2e", 0, 0, 0.4142], ["Si", "2f", 0.5, 0.5, 0.0852], ["Si", "2g", 0, 0.5, 0.6658], ["Si", "2g", 0, 0.5, 0.8371]], "relaxed_in": "r²SCAN", "starting_structure": "a calculated one from the Materials Project"}, "values": {"sites": {"Ca": {"Vzz_1e21_V_per_m2": -0.61, "asymmetry": 0.0, "isotope": "43Ca", "quadrupole_coupling_size_MHz": 0.6, "highest_NQR_line_MHz": 0.129}, "La1": {"Vzz_1e21_V_per_m2": -2.01, "asymmetry": 0.0, "Vzz_axis": "along c", "isotope": "139La", "quadrupole_coupling_size_MHz": 10.0, "highest_NQR_line_MHz": 2.14}, "La2": {"Vzz_1e21_V_per_m2": -1.44, "asymmetry": 0.51, "Vzz_axis": "along c", "isotope": "139La", "quadrupole_coupling_size_MHz": 7.18, "highest_NQR_line_MHz": 1.5}, "Si1": {"Vzz_1e21_V_per_m2": -3.42, "asymmetry": 0.89}, "Si2": {"Vzz_1e21_V_per_m2": 3.64, "asymmetry": 0.68}, "Si3": {"Vzz_1e21_V_per_m2": 3.45, "asymmetry": 0.92}, "Si4": {"Vzz_1e21_V_per_m2": -2.91, "asymmetry": 0.89}}}, "ground_state": {"method": "r²SCAN", "program": "dft", "energy_above_hull_meV_per_atom": 3, "magnetic_order": "none"}, "notes_on_the_results": {"notes": ["At Ca, Si1, Si2, Si3 and Si4, a coarser mesh of k-points may change the gradient by up to a quarter, or by 0.04 × 10²¹ V/m² where it is small.", "Where the asymmetry is near 1, Vzz's sign and axis say little."]}, "run_times": {"this_property": ["r²SCAN single point with electric field gradients (12 atoms, 726 k-points): 13 s on 16 vCPUs (Intel Xeon).", "r²SCAN single point with electric field gradients (12 atoms, 384 k-points): 22 s on 4 vCPUs (AMD EPYC).", "Together these used 4.9 vCPU-minutes."]}}